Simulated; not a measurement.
{"material": "Zr₂Cu on Ge(001)", "family": "metallic compounds on silicon and germanium", "design": {"semiconductor": "Ge", "face": "(001)", "contact": "Zr2Cu"}, "name": "Zr₂Cu on Ge(001)", "semiconductor": "Ge", "semiconductor_face": "(001)", "contact": "Zr2Cu", "contact_structure": "relaxed from COD 1524981", "contact_space_group": "I4/mmm", "spin": "none, so any magnetic order is left out", "terminating_element": null, "segregated_element": null, "method": "Periodic cells of alternating semiconductor and contact, each with two interfaces and its own orientation of the contact, which takes the strain. The learned potential PET-MAD chose each cell's endings and arrangement. Our DFT code then relaxed all but the semiconductor's middle in r²SCAN (PAW, 480 eV). A barrier joins r²SCAN's Fermi level to the bulk's HSE06 band edges through the electrostatic potential in that middle, with spin–orbit coupling in the valence edge. It and the interface energy are means of the cell's two interfaces. The interface energy is against the bulk semiconductor and the strained contact, whose strain energy is the learned potential's, at the chemical potentials given, which are in the middle of any range that is left free, and against the pure element for any added atoms. That with no reservoir has each cell at the potentials that favour it least, of those that the two crystals allow. A relaxation has settled once its forces are under 0.12 eV/Å and the next step promises under 0.03 eV, or once they are under 0.35 eV/Å and two steps have gained under 0.03 eV.", "check_against_measurements": {"summary": "This method failed its comparison with measurements on such contacts. Against published barriers of 12 compound contacts on Si and Ge, half of them sputtered nitrides and most with one reading, it was 0.30 eV off (root mean square). The difference between two contacts was 0.36 eV off, which is worse than the 0.26 eV of predicting none, and had the right sign in only 7 of 18 pairs that differ by 0.2 eV or more. Three of the nitrides, including the worst miss, had an amorphous layer at the interface, which the calculation lacks, but it fails without them too. SiGe and interface energies are unchecked. So these values are this method's, and aren't known to be a real contact's.", "properties": {}}, "known_limit": "In the comparison with measurements, six of the seven contacts on Ge whose electron barriers were calculated under 0.35 eV measure 0.49 to 0.60 eV. So a low calculated electron barrier on Ge, or a high one for holes, is probably not a real contact's.", "notes": ["every interface is clean and at 0 K; the search lets the outer 3 to 4 Å of each crystal mix, which for a reactive metal can take up most or all of the contact, as that may be only 11 Å thick", "the search is short and can miss the lowest arrangement, and the barriers have no image lowering or band bending", "the k-mesh is shifted to leave out the zone's centre, so states at a band's very edge aren't sampled; a negative barrier means that the Fermi level lies in the band, and its size is rough", "VASP supplied the band edges' small steps from the k-mesh to the true extrema, and the spin–orbit shift"], "caution": "Some of these results are doubtful; see the notes after them.", "electron_barrier_eV": 0.56, "hole_barrier_eV": 0.09, "hse06_band_gap_eV": 0.65, "interface_energy_J_per_m2": -0.93, "interface_energy_with_no_reservoir_J_per_m2": -0.75, "values_are": "means over the cells", "cells_without_a_result": 0, "barrier_standard_error_eV": 0.17, "barrier_standard_error_is": "from the difference between a cell's two interfaces", "chemical_potentials_against_the_elements_eV": {"Ge": 0.0, "Zr": -0.1, "Cu": -0.2}, "cells": [{"contact_face": "(001)", "contact_strains_percent": [-1.4, -1.4], "area_angstrom2": 80.5, "formula": "Cu16Ge83Zr49", "electron_barrier_eV": 0.56, "hole_barrier_eV": 0.09, "interface_energy_J_per_m2": -0.93, "rough_electron_barriers_at_the_semiconductors_upper_and_lower_faces_from_the_field_in_its_middle_eV": [0.73, 0.4], "depth_of_the_deepest_atom_whose_bonding_differs_from_the_bulks_angstrom": 4.1, "k_mesh": [4, 4, 1], "largest_force_eV_per_angstrom": 0.053, "relaxation_settled": true, "thickest_mixed_layer_angstrom": 4.2, "contact_atoms": 65, "contact_atoms_over_3.6_angstrom_from_the_semiconductors": 31, "structure_from_the_learned_potential": {"lattice_angstrom": [[4.013, 8.027, 0.0], [-8.027, 4.013, 0.0], [-3.882, 2.188, 38.506]], "species": ["Zr", "Zr", "Zr", "Zr", "Zr", "Zr", "Zr", "Zr", "Ge", "Ge", "Zr", "Zr", "Zr", "Ge", "Ge", "Zr", "Zr", "Zr", "Zr", "Zr", "Ge", "Ge", "Ge", "Ge", "Ge", "Ge", "Ge", "Ge", "Ge", "Ge", "Ge", "Ge", "Ge", "Ge", "Ge", "Ge", "Ge", "Ge", "Ge", "Ge", "Ge", "Ge", "Ge", "Ge", "Ge", "Ge", "Ge", "Ge", "Ge", "Ge", "Ge", "Ge", "Ge", "Ge", "Ge", "Ge", "Ge", "Ge", "Ge", "Ge", "Ge", "Ge", "Ge", "Ge", "Ge", "Ge", "Ge", "Ge", "Ge", "Ge", "Ge", "Ge", "Ge", "Ge", "Ge", "Ge", "Ge", "Ge", "Ge", "Ge", "Ge", "Ge", "Ge", "Ge", "Ge", "Ge", "Ge", "Ge", "Ge", "Ge", "Ge", "Zr", "Zr", "Ge", "Zr", "Ge", "Ge", "Ge", "Zr", "Zr", "Zr", "Ge", "Zr", "Zr", "Ge", "Zr", "Ge", "Ge", "Zr", "Zr", "Zr", "Zr", "Zr", "Zr", "Zr", "Zr", "Cu", "Cu", "Cu", "Cu", "Cu", "Cu", "Cu", "Cu", "Zr", "Zr", "Zr", "Zr", "Zr", "Zr", "Zr", "Zr", "Zr", "Zr", "Zr", "Zr", "Zr", "Zr", "Zr", "Zr", "Cu", "Cu", "Cu", "Cu", "Cu", "Cu", "Cu", "Cu"], "cartesian_positions_angstrom": [[-3.775, 11.304, -14.895], [1.076, 6.312, -14.851], [0.128, 9.336, -14.646], [-6.191, 7.45, -14.672], [-1.734, 5.288, -14.756], [-0.957, 2.344, -14.602], [-4.81, 4.666, -14.393], [-2.949, 8.088, -14.291], [2.192, 8.184, -13.222], [-2.904, 3.352, -12.834], [-1.767, 10.342, -12.613], [-5.025, 9.765, -12.461], [-7.252, 4.974, -12.367], [-2.705, 5.957, -12.337], [-5.18, 6.937, -12.266], [-0.302, 7.325, -12.116], [-0.14, 4.129, -11.973], [-2.118, 1.534, -10.893], [-4.29, 4.398, -10.554], [-3.339, 8.07, -10.493], [-3.423, 10.911, -10.416], [-0.783, 9.458, -10.253], [-6.471, 6.302, -10.014], [1.802, 6.16, -10.005], [-1.6, 5.839, -9.961], [-1.933, 3.582, -8.859], [-6.257, 4.158, -8.571], [1.979, 8.202, -8.501], [1.962, 4.19, -8.531], [-1.718, 7.943, -8.394], [-3.98, 3.987, -7.313], [-0.078, 3.991, -7.154], [-3.974, 8.049, -7.172], [3.928, 8.071, -7.021], [0.153, 7.985, -6.922], [-0.005, 10.091, -5.706], [-4.002, 5.982, -5.773], [-4.0, 10.029, -5.69], [-0.005, 2.046, -5.649], [-0.006, 5.944, -5.64], [2.007, 6.02, -4.257], [-2.007, 2.007, -4.257], [-2.007, 6.02, -4.257], [-2.007, 10.033, -4.257], [-6.02, 6.02, -4.257], [2.007, 8.027, -2.838], [-2.007, 4.013, -2.838], [-2.007, 8.027, -2.838], [-6.02, 4.013, -2.838], [-6.02, 8.027, -2.838], [-4.013, 8.027, -1.419], [0.0, 0.0, -1.419], [0.0, 4.013, -1.419], [0.0, 8.027, -1.419], [-4.013, 4.013, -1.419], [-4.013, 10.033, 0.0], [0.0, 2.007, 0.0], [0.0, 6.02, 0.0], [0.0, 10.033, 0.0], [-4.013, 6.02, 0.0], [-2.007, 6.02, 1.419], [-2.007, 10.033, 1.419], [-6.02, 6.02, 1.419], [2.007, 6.02, 1.419], [-2.007, 2.007, 1.419], [-2.007, 8.027, 2.838], [-6.02, 4.013, 2.838], [-6.02, 8.027, 2.838], [2.007, 8.027, 2.838], [-2.007, 4.013, 2.838], [0.0, 4.013, 4.257], [0.0, 8.027, 4.257], [-4.013, 4.013, 4.257], [-4.013, 8.027, 4.257], [0.0, 0.0, 4.257], [0.008, 6.054, 5.624], [0.028, 9.991, 5.726], [-4.093, 6.041, 5.627], [-4.02, 10.041, 5.739], [-0.008, 1.963, 5.77], [1.929, 6.436, 7.091], [-2.054, 6.191, 6.961], [-1.979, 9.783, 7.163], [-2.011, 1.49, 7.243], [-5.98, 6.144, 7.191], [-1.828, 3.963, 7.875], [-5.86, 3.95, 8.287], [1.734, 4.574, 8.74], [-1.71, 7.836, 8.914], [-3.653, 4.251, 9.548], [-3.915, 12.193, 9.6], [1.25, 7.573, 9.596], [-4.427, 6.914, 9.766], [-0.496, 5.244, 9.752], [-1.476, 2.46, 10.137], [-0.286, 9.81, 10.213], [-4.559, 9.826, 10.303], [-6.777, 5.88, 11.24], [1.406, 4.57, 11.752], [-5.075, 3.863, 11.926], [-2.51, 8.72, 11.863], [-0.351, 6.856, 12.056], [-2.267, 5.011, 12.077], [-4.216, 11.695, 12.412], [-4.486, 6.824, 12.536], [0.769, 9.317, 12.665], [-0.832, 2.624, 12.938], [1.53, 6.752, 13.72], [-6.506, 5.816, 14.32], [-4.682, 8.964, 14.549], [-2.041, 10.6, 14.5], [-3.013, 3.439, 14.781], [-0.046, 4.651, 14.65], [-0.91, 7.701, 14.763], [-3.502, 6.195, 14.95], [2.599, 8.791, 15.131], [0.034, 9.568, 16.424], [1.288, 6.458, 16.304], [-3.69, 11.34, 16.497], [-2.767, 8.701, 16.519], [-1.594, 5.479, 16.656], [-0.661, 2.861, 16.538], [-6.02, 7.594, 16.446], [-5.06, 4.44, 16.446], [2.166, 8.57, 18.219], [-4.833, 9.572, 18.188], [-1.769, 10.532, 18.244], [-0.756, 7.544, 18.172], [0.291, 4.594, 18.34], [-6.905, 5.533, 18.108], [-3.861, 6.578, 18.152], [-2.799, 3.542, 18.143], [0.22, 9.555, 20.394], [1.249, 6.63, 20.509], [-3.814, 11.569, 20.349], [-2.797, 8.521, 20.374], [-1.793, 5.558, 20.32], [-0.827, 2.514, 20.479], [-5.823, 7.552, 20.403], [-4.826, 4.549, 20.328], [-1.808, 10.651, 21.997], [-0.719, 7.361, 22.203], [2.43, 8.5, 22.312], [-4.847, 9.649, 22.113], [-3.822, 6.416, 21.952], [-2.815, 3.652, 22.098], [0.163, 4.65, 22.131], [-6.848, 5.489, 22.09]]}, "structure_relaxed_in_r2scan": {"lattice_angstrom": [[4.013, 8.027, 0.0], [-8.027, 4.013, 0.0], [-3.856, 2.197, 38.551]], "species": ["Zr", "Zr", "Zr", "Zr", "Zr", "Zr", "Zr", "Zr", "Ge", "Ge", "Zr", "Zr", "Zr", "Ge", "Ge", "Zr", "Zr", "Zr", "Zr", "Zr", "Ge", "Ge", "Ge", "Ge", "Ge", "Ge", "Ge", "Ge", "Ge", "Ge", "Ge", "Ge", "Ge", "Ge", "Ge", "Ge", "Ge", "Ge", "Ge", "Ge", "Ge", "Ge", "Ge", "Ge", "Ge", "Ge", "Ge", "Ge", "Ge", "Ge", "Ge", "Ge", "Ge", "Ge", "Ge", "Ge", "Ge", "Ge", "Ge", "Ge", "Ge", "Ge", "Ge", "Ge", "Ge", "Ge", "Ge", "Ge", "Ge", "Ge", "Ge", "Ge", "Ge", "Ge", "Ge", "Ge", "Ge", "Ge", "Ge", "Ge", "Ge", "Ge", "Ge", "Ge", "Ge", "Ge", "Ge", "Ge", "Ge", "Ge", "Ge", "Zr", "Zr", "Ge", "Zr", "Ge", "Ge", "Ge", "Zr", "Zr", "Zr", "Ge", "Zr", "Zr", "Ge", "Zr", "Ge", "Ge", "Zr", "Zr", "Zr", "Zr", "Zr", "Zr", "Zr", "Zr", "Cu", "Cu", "Cu", "Cu", "Cu", "Cu", "Cu", "Cu", "Zr", "Zr", "Zr", "Zr", "Zr", "Zr", "Zr", "Zr", "Zr", "Zr", "Zr", "Zr", "Zr", "Zr", "Zr", "Zr", "Cu", "Cu", "Cu", "Cu", "Cu", "Cu", "Cu", "Cu"], "cartesian_positions_angstrom": [[-3.779, 11.354, -14.894], [1.05, 6.336, -14.835], [0.138, 9.354, -14.652], [-6.24, 7.448, -14.655], [-1.704, 5.222, -14.763], [-0.971, 2.339, -14.606], [-4.802, 4.66, -14.419], [-2.919, 8.064, -14.334], [2.174, 8.195, -13.175], [-2.898, 3.369, -12.807], [-1.786, 10.319, -12.632], [-4.978, 9.721, -12.54], [-7.271, 4.991, -12.354], [-2.67, 5.976, -12.348], [-5.144, 6.889, -12.3], [-0.274, 7.34, -12.053], [-0.082, 4.17, -12.084], [-2.161, 1.566, -10.824], [-4.276, 4.392, -10.564], [-3.389, 8.127, -10.49], [-3.313, 10.942, -10.428], [-0.795, 9.465, -10.222], [-6.453, 6.28, -10.021], [1.901, 6.161, -10.042], [-1.622, 5.874, -9.966], [-1.963, 3.622, -8.821], [-6.199, 4.176, -8.532], [2.001, 8.174, -8.496], [1.948, 4.187, -8.55], [-1.759, 7.96, -8.391], [-3.97, 4.01, -7.249], [-0.083, 3.982, -7.147], [-3.997, 8.056, -7.15], [3.942, 8.065, -7.016], [0.151, 7.964, -6.939], [-0.006, 10.071, -5.698], [-4.005, 6.003, -5.742], [-4.0, 10.034, -5.678], [-0.006, 2.035, -5.647], [-0.013, 5.94, -5.64], [2.007, 6.02, -4.257], [-2.007, 2.007, -4.257], [-2.007, 6.02, -4.257], [-2.007, 10.033, -4.257], [-6.02, 6.02, -4.257], [2.007, 8.027, -2.838], [-2.007, 4.013, -2.838], [-2.007, 8.027, -2.838], [-6.02, 4.013, -2.838], [-6.02, 8.027, -2.838], [-4.013, 8.027, -1.419], [0.0, 0.0, -1.419], [0.0, 4.013, -1.419], [0.0, 8.027, -1.419], [-4.013, 4.013, -1.419], [-4.013, 10.033, 0.0], [0.0, 2.007, 0.0], [0.0, 6.02, 0.0], [0.0, 10.033, 0.0], [-4.013, 6.02, 0.0], [-2.007, 6.02, 1.419], [-2.007, 10.033, 1.419], [-6.02, 6.02, 1.419], [2.007, 6.02, 1.419], [-2.007, 2.007, 1.419], [-2.007, 8.027, 2.838], [-6.02, 4.013, 2.838], [-6.02, 8.027, 2.838], [2.007, 8.027, 2.838], [-2.007, 4.013, 2.838], [0.0, 4.013, 4.257], [0.0, 8.027, 4.257], [-4.013, 4.013, 4.257], [-4.013, 8.027, 4.257], [0.0, 0.0, 4.257], [-0.001, 6.044, 5.636], [0.018, 10.003, 5.73], [-4.09, 6.046, 5.633], [-4.008, 10.033, 5.717], [-0.036, 1.971, 5.754], [1.96, 6.403, 7.058], [-2.06, 6.198, 6.982], [-1.991, 9.802, 7.167], [-2.022, 1.501, 7.253], [-6.005, 6.145, 7.163], [-1.897, 3.965, 7.892], [-5.943, 3.976, 8.272], [1.792, 4.561, 8.748], [-1.75, 7.885, 8.915], [-3.7, 4.149, 9.576], [-3.998, 12.137, 9.559], [1.27, 7.51, 9.554], [-4.408, 6.825, 9.708], [-0.475, 5.173, 9.72], [-1.386, 2.447, 10.118], [-0.232, 9.759, 10.252], [-4.513, 9.805, 10.298], [-6.715, 5.846, 11.212], [1.418, 4.593, 11.713], [-5.033, 3.833, 11.977], [-2.513, 8.719, 11.876], [-0.332, 6.866, 12.07], [-2.254, 4.991, 12.04], [-4.218, 11.694, 12.406], [-4.476, 6.836, 12.523], [0.799, 9.334, 12.708], [-0.8, 2.63, 12.907], [1.554, 6.752, 13.727], [-6.504, 5.801, 14.34], [-4.648, 8.976, 14.521], [-2.027, 10.583, 14.467], [-2.947, 3.489, 14.759], [-0.002, 4.646, 14.595], [-0.916, 7.672, 14.752], [-3.542, 6.198, 14.983], [2.6, 8.815, 15.136], [0.009, 9.598, 16.339], [1.27, 6.445, 16.323], [-3.633, 11.385, 16.489], [-2.75, 8.751, 16.518], [-1.541, 5.456, 16.62], [-0.607, 2.9, 16.503], [-5.993, 7.608, 16.421], [-5.062, 4.402, 16.432], [2.166, 8.591, 18.209], [-4.822, 9.601, 18.198], [-1.738, 10.531, 18.259], [-0.756, 7.552, 18.169], [0.318, 4.588, 18.353], [-6.884, 5.547, 18.126], [-3.853, 6.594, 18.17], [-2.766, 3.552, 18.156], [0.222, 9.551, 20.425], [1.25, 6.661, 20.497], [-3.805, 11.574, 20.352], [-2.783, 8.534, 20.393], [-1.755, 5.583, 20.351], [-0.832, 2.501, 20.48], [-5.805, 7.582, 20.447], [-4.805, 4.552, 20.357], [-1.794, 10.622, 22.031], [-0.672, 7.372, 22.324], [2.416, 8.462, 22.369], [-4.84, 9.685, 22.14], [-3.777, 6.425, 21.962], [-2.768, 3.669, 22.106], [0.184, 4.639, 22.118], [-6.864, 5.534, 22.107]]}}], "notes_on_the_results": {"notes": ["at hole barriers under 0.02 eV the Fermi level is inside r²SCAN's own valence band, whose holes may hold the barrier up", "in its cell the two crystals have mixed, so the interface isn't abrupt: the barrier there is that of the mixed layer found, and not of the contact's own crystal and face, and the interface energy includes the heat of that reaction, as far as this thin cell and short search let it go", "the search could add or remove atoms at the chemical potentials given, as if from a reservoir, and the interface energy includes what that gained; had the two crystals been their only source, with pure elements left over, the same cells would give −0.75 J/m², or less if those elements reacted in turn"]}, "run_times": ["structure search with the learned potential PET-MAD (148 atoms): 1,108 s on 16 vCPUs (AMD EPYC).", "r²SCAN relaxation in our DFT code (148 atoms): 221 s on 16 vCPUs (AMD EPYC).", "r²SCAN single point in our DFT code (148 atoms): 663 s on 60 vCPUs (Intel Xeon)."]}